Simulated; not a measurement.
{"formula": "Ca3Ga9Ge2", "space_group": "Immm", "property": "Bader charges", "method": {"name": "r²SCAN, with Bader's analysis of the density", "program": "our DFT code", "known_error": "In our tests on over 100 crystals, our DFT code's and VASP's mean charges of an element differed by 0.01 e in the median, and by about 0.3 e at most, in perchlorates, where our DFT code's match a calculation with all the electrons."}, "notes": ["Sites are numbered by element in the order of the structure's list, and are given only where an element's atoms differ by 0.05 e or more.", "A Bader charge is not an oxidation state: in a salt it's usually smaller, and in an alloy it also counts how the atoms share the space.", "Our own script averages the atoms' charges, and gives any maximum of the density on a bond between two like atoms of a non-metal or metalloid to those atoms.", "Electrons between the atoms, as in an electride, count as an atom's unless the density has a maximum there."], "values": {"mean_charges_e": {"Ca": 1.37, "Ga": -0.33, "Ge": -0.56}, "charges_of_unlike_sites_e": {"Ga1": -0.2, "Ga2": -0.3, "Ga3": -0.39}, "mean_basin_volumes_Å3": {"Ca": 14.3, "Ga": 21.1, "Ge": 23.4}}, "structure": {"cell": {"a": 4.365, "b": 9.934, "c": 12.912}, "sites": [["Ca", "2a", 0, 0, 0], ["Ca", "4i", 0, 0, 0.3182], ["Ga", "2d", 0.5, 0, 0.5], ["Ga", "8l", 0, 0.2702, 0.1497], ["Ga", "8l", 0, 0.3741, 0.3369], ["Ge", "4h", 0, 0.2164, 0.5]], "relaxed_in": "r²SCAN", "starting_structure": "a calculated one from the Alexandria database"}, "ground_state": {"method": "r²SCAN", "program": "our DFT code", "energy_above_hull_meV_per_atom": 100, "magnetic_order": "none"}, "run_times": {"this_property": ["Our DFT code, r²SCAN single point with Bader charges (14 atoms, 324 k-points): 16 s on 16 vCPUs (AMD EPYC)."]}}